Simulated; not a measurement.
{"formula": "CrIrAl5", "space_group": "P4/mmm", "property": "Mössbauer parameters", "of": {"nucleus": "193Ir"}, "method": {"name": "r²SCAN", "program": "dft", "known_error": "These runs use the DFT code's usual PAW data, as the ground state did."}, "notes": ["The hyperfine field rests on the calculated magnetic order, leaves out its orbital and dipolar parts, which can be as large, and isn't given as a value. It has hardly been tested at this nucleus, and may be several times off.", "Spin–orbit coupling is left out, which can move the gradients at and beside Ir. In our tests it moved some heavy elements' by next to nothing, and Bi's in Bi₂Se₃ by over half.", "The gradients are those of the magnetic state, whose order, uneven filling of the orbitals or slight distortion can give a site a gradient or an asymmetry that the structure's symmetry forbids.", "The remaining notes are on the crystal's structure and ground state.", "r²SCAN puts the magnetic metals Cr, Fe and Co too low in energy beside many of their compounds, so one that has been made can seem unstable, most of all where that element is among its competing phases.", "r²SCAN can give a metal moments that are too large, or that the real one lacks, and can choose the wrong order."], "caution": "The crystal's structure or ground state is in some doubt; see the notes after the results.", "structure": {"cell": {"a": 4.192, "c": 6.339}, "sites": [["Cr", "1a", 0, 0, 0], ["Ir", "1b", 0, 0, 0.5], ["Al", "1c", 0.5, 0.5, 0], ["Al", "4i", 0, 0.5, 0.2846]], "relaxed_in": "r²SCAN", "starting_structure": "a calculated one from the Alexandria database"}, "values": {"sites": {"Ir": {"isomer_shift_mm_per_s": 0.77, "quadrupole_splitting_mm_per_s": 2.13, "Vzz_1e21_V_per_m2": 13.8, "asymmetry": 0, "Vzz_axis": "along c", "contact_hyperfine_field_T": null}}}, "ground_state": {"method": "r²SCAN", "program": "dft", "energy_above_hull_meV_per_atom": 81, "magnetic_order": "ferromagnetic", "kind_of_order_is_decided_in_this_method": false}, "notes_on_the_results": {"notes": ["The parameters are for atoms at rest. Velocities are for the γ ray of 73 keV. The splitting has the sign of eQVzz, for the ground level's tabulated quadrupole moment Q of +751 mb (Stone, IAEA, INDC(NDS)-0833, 2021).", "At Ir the calculation gives a contact hyperfine field of −0.1 T, counted as positive along the crystal's net spin moment.", "By Löwdin's projections in the DFT code, Ir's d orbitals hold 8.30 electrons, and dxy + dx²−y² − (dxz + dyz)/2 − dz² is +0.01, with z along the axis of Vzz. These counts move charge from anions to cations, so they compare only between sites with like neighbours, and to about 0.03 electron. A positive imbalance makes Vzz more positive, but uneven p orbitals, which aren't counted, often outweigh it.", "The isomer shift is against Ir metal, from the density at the nucleus by a straight line that is fitted to the measured shifts of 7 sites. So few sites make the known error itself unsure, and five of them are complex ions, which we calculated in salts of our own choice.", "The remaining notes are on the crystal's structure and ground state.", "The magnetic order is undecided, since the lowest states are too close to rank with confidence."]}, "run_times": {"this_property": ["r²SCAN single point with electric field gradients (7 atoms, 3,528 k-points, spin-polarised): 46 s on 4 vCPUs (Intel Xeon).", "r²SCAN single point with electric field gradients on a coarser k-mesh as a check (7 atoms, 1,620 k-points, spin-polarised): 91 s on 4 vCPUs (Intel Xeon).", "r²SCAN single point (7 atoms, 784 k-points, spin-polarised): 34 s on 4 vCPUs (Intel Xeon).", "Together these used 11 vCPU-minutes."]}}